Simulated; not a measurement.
{"formula": "Sr4Al6MoO16", "space_group": "I-4m2", "property": "electronic permittivity and Born charges", "method": {"name": "HSE06 perturbation theory, with the ions held, on the structure from r²SCAN", "program": "dft", "known_error": "In our tests of HSE06 on 19 crystals without moments, the electronic permittivity was typically 2% from the measured one, and at worst 35% too low."}, "notes": ["The indices and the reflectance, at normal incidence, hold well below the gap and above the vibrations, and the polarisability is by Clausius and Mossotti's relation. A single permittivity is a mean over directions, and the single index and the reflectance follow from the mean electronic permittivity. The principal indices are listed lowest first, and the birefringence is their spread.", "Tensors have x along a and y in the plane of a and b, and a Born tensor is that of the atom at its site's listed position, with a row for each direction of the field. An element's sites are numbered in the structure's order.", "The remaining notes are on the crystal's structure and ground state.", "In a wide-gap oxide of Ti, V, Nb, Ta, Mo or W, the gap in r²SCAN is typically 0 to 15% below the measured edge of absorption, by our tests."], "caution": "Some of these results are doubtful; see the notes after them.", "structure": {"cell": {"a": 9.409, "c": 9.595}, "sites": [["Sr", "8g", 0.2416, 0.2416, 0], ["Al", "2a", 0, 0, 0], ["Al", "2b", 0, 0, 0.5], ["Al", "8i", 0.2481, 0, 0.254], ["Mo", "2c", 0, 0.5, 0.25], ["O", "8h", 0.3388, 0.8388, 0.25], ["O", "8i", 0.1536, 0, 0.0988], ["O", "8i", 0.1641, 0, 0.4155], ["O", "8i", 0.347, 0, 0.858]], "relaxed_in": "r²SCAN", "starting_structure": "a calculated one from the Materials Project"}, "values": {"electronic_permittivity": 2.57, "refractive_index": 1.6, "principal_refractive_indices": [1.602, 1.602, 1.608], "birefringence": 0.006, "reflectance_below_the_gap": 0.054, "electronic_polarisability_Å3_per_formula_unit": 34.9, "electronic_permittivity_tensor": [[2.57, 0, 0], [0, 2.57, 0], [0, 0, 2.59]], "born_charges_e": [{"site": "Sr", "mean": 2.47, "tensor": [[2.47, 0.04, 0.11], [0.04, 2.47, -0.11], [0.05, -0.05, 2.48]]}, {"site": "Al1", "mean": 2.65, "tensor": [[2.78, 0, 0], [0, 2.78, 0], [0, 0, 2.41]]}, {"site": "Al2", "mean": 2.45, "tensor": [[2.61, 0, 0], [0, 2.61, 0], [0, 0, 2.13]]}, {"site": "Al3", "mean": 2.49, "tensor": [[2.18, 0, -0.06], [0, 2.62, 0], [0.01, 0, 2.65]]}, {"site": "Mo", "mean": 3.55, "tensor": [[3.47, 0, 0], [0, 3.47, 0], [0, 0, 3.7]]}, {"site": "O1", "mean": -1.84, "tensor": [[-1.87, 0.49, 0.03], [0.49, -1.87, -0.03], [-0.01, 0.01, -1.77]]}, {"site": "O2", "mean": -1.93, "tensor": [[-1.93, 0, -0.43], [0, -1.86, 0], [-0.44, 0, -1.99]]}, {"site": "O3", "mean": -1.82, "tensor": [[-1.86, 0, 0.51], [0, -1.73, 0], [0.5, 0, -1.87]]}, {"site": "O4", "mean": -1.54, "tensor": [[-2.11, 0, 1.16], [0, -0.94, 0], [1.14, 0, -1.56]]}]}, "ground_state": {"method": "r²SCAN", "program": "dft", "energy_above_hull_meV_per_atom": 9, "magnetic_order": "none"}, "notes_on_the_results": {"notes": ["The structure's stability wasn't tested in HSE06. In r²SCAN a vibration at Γ is imaginary, at 43i cm⁻¹."]}, "run_times": {"this_property": ["HSE06 single point (27 atoms, 2×2×2 k-mesh): 14 s on 16 vCPUs (AMD EPYC).", "HSE06 DFPT permittivity and Born charges with their ground state (27 atoms, 2×2×2 k-mesh, further k-points of its own for the field's response): 36 s on 16 vCPUs (AMD EPYC).", "Together these used 13 vCPU-minutes."]}}